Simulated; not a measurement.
{"formula": "Ga8As7P", "space_group": "F-43m", "property": "quasiparticle band gap", "method": {"name": "G₀W₀ from r²SCAN, without phonons or spin–orbit coupling, but for the values that name the coupling", "program": "dft", "known_error": "In our tests on 44 semiconductors without heavy atoms, none an oxide, G₀W₀ from r²SCAN missed the measured band gap by 0.15 eV on average, and was more often too wide."}, "notes": ["Whether the gap is direct is left open, since the calculated cell is nearly 8 copies of a smaller one, whose bands it folds together.", "For the gap with spin–orbit coupling, each band edge is moved as the coupling moves it in r²SCAN.", "The DFT code gives the quasiparticle levels, and our own scripts extrapolate them in plane waves and k-points and interpolate them onto a denser mesh of k-points."], "structure": {"cell": {"a": 11.278}, "sites": [["Ga", "16e", 0.1251, 0.1251, 0.1251], ["Ga", "16e", 0.6227, 0.6227, 0.6227], ["As", "4a", 0, 0, 0], ["As", "24g", -0.0001, 0.25, 0.25], ["P", "4b", 0.5, 0.5, 0.5]], "relaxed_in": "r²SCAN", "starting_structure": "an ordered model of a disordered alloy, made by putting other elements into a structure from the Materials Project or the Crystallography Open Database and relaxing it with the learned potential PET-OMat"}, "values": {"band_gap_eV": 1.61, "gap_type": null, "least_direct_gap_eV": null, "numerical_error_eV": 0.08, "quasiparticle_weight_at_valence_top": 0.78, "quasiparticle_weight_at_conduction_bottom": 0.79, "gap_between_the_same_states_in_r²SCAN_eV": 1.1, "gap_between_the_same_states_with_bare_exchange_eV": 6.5, "band_gap_with_spin_orbit_eV": 1.52}, "ground_state": {"method": "r²SCAN", "program": "dft", "energy_above_hull_meV_per_atom": 3, "band_gap_eV": 1.1, "magnetic_order": "none"}, "notes_on_the_results": {"notes": ["On 27 k-points, with the screening and the empty bands cut off at 100 eV, G₀W₀'s gap is an unconverged 1.67 eV. Extrapolating the mesh, from 16 and 27 points, changes that by +0.07 eV. Extrapolating the basis, by runs with harder PAW files and cutoffs of up to 260 eV on a coarser mesh, and by a remainder that is fitted to higher cutoffs in small cells, changes it by −0.13 eV. The numerical error is about ±0.08 eV, mostly from the k-mesh."]}, "run_times": {"this_property": ["G₀W₀@r²SCAN quasiparticle energies with their ground state, 4 runs (16 atoms): from 9 s (1 k-point, 921 bands, 100 eV screening cutoff) to 48 s (16 k-points, 921 bands, 100 eV screening cutoff) on 4 vCPUs (Intel Xeon), summing to 1.9 min.", "G₀W₀@r²SCAN quasiparticle energies with their ground state, 2 runs (16 atoms): 38 s (3×3×3 k-mesh, 921 bands, 100 eV screening cutoff) and 49 s (1 k-point, 3,553 bands, 260 eV screening cutoff) on 16 vCPUs (Intel Xeon).", "r²SCAN single point with band energies (16 atoms, 3×3×3 k-mesh, bands at 4 k-points): 12 s on 4 vCPUs (Intel Xeon 6975P-C).", "r²SCAN+SOC single point with band energies (16 atoms, 3×3×3 k-mesh, with a search for the band edges over many further k-points): 3 s on one H100 GPU.", "Together these used 32 vCPU-minutes and 3 s of an H100."]}}